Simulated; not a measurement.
{"formula": "BaSr4In5", "space_group": "P4/mmm", "property": "electric field gradients and quadrupole couplings", "method": {"name": "r²SCAN", "program": "dft", "known_error": "In our tests on 74 crystals, none a known magnet or with a U, 83 quadrupole couplings lay typically 10% from the measured ones, but small ones can be far off, and in four salts with nearly degenerate d orbitals Fe's Mössbauer splittings were mostly 1.6 to 3 times too large."}, "notes": ["Spin–orbit coupling is left out, which can move the gradients at and beside In. In our tests it moved some heavy elements' by next to nothing, and Bi's in Bi₂Se₃ by over half."], "caution": "Some of these results are doubtful; see the notes after them.", "structure": {"cell": {"a": 4.11, "c": 20.587}, "sites": [["Ba", "1a", 0, 0, 0], ["Sr", "2g", 0, 0, 0.2063], ["Sr", "2g", 0, 0, 0.4016], ["In", "1d", 0.5, 0.5, 0.5], ["In", "2h", 0.5, 0.5, 0.1114], ["In", "2h", 0.5, 0.5, 0.3028]], "relaxed_in": "r²SCAN", "starting_structure": "a calculated one from the Alexandria database"}, "values": {"sites": null}, "ground_state": {"method": "r²SCAN", "program": "dft", "energy_above_hull_meV_per_atom": 28, "magnetic_order": "antiferromagnetic"}, "notes_on_the_results": {"notes": ["The run for the nuclei lost most of the crystal's weak moments, so its values aren't those of the magnetic state.", "The gradients are for atoms at rest. Vzz is the tensor's principal value of largest size, in 10²¹ V/m², and η its asymmetry. C_Q is the size of eQVzz/h, for ¹¹⁵In, which has spin 9/2 and Q = +772 mb (Stone, IAEA, INDC(NDS)-0833, 2021). A site's number counts its element's sites in the structure's order. None is given as a value, since a gradient at In didn't settle.", "The gradient at In1 didn't settle, since its Vzz of about +0.08 changes by 0.24 on a coarser mesh of k-points.", "At In2, Vzz = −1.45 along c and η = 0, so ¹¹⁵In has C_Q = 27.1 MHz and its highest NQR line at 4.51 MHz. A coarser mesh of k-points changes it by 8%.", "The gradient at In3 didn't settle, since its Vzz of about +0.70 changes by 0.20 on a coarser mesh of k-points.", "Vzz at other sites: Ba −4.05, Sr1 +0.58, Sr2 +0.01. Vzz at Sr2 is unsure, since it changes much with the k-points.", "At another element's site that isn't called unsure, a coarser mesh of k-points may change the gradient by up to a quarter, or by 0.04 × 10²¹ V/m² where it is small.", "The remaining notes are on the crystal's structure and ground state.", "Only some starts reach its moments, and DFT often gives such a metal moments that the real one lacks, so this one's may not be real."]}, "run_times": {"this_property": ["r²SCAN single point with electric field gradients, 2 runs (20 atoms, spin-polarised): 2.7 min (144 k-points) and 4.3 min (256 k-points) on 16 vCPUs (AMD EPYC).", "r²SCAN single point, 2 runs (20 atoms, 144 k-points, spin-polarised): 3.4 to 3.9 min each on 16 vCPUs (AMD EPYC).", "Together these used 3.8 vCPU-hours."]}}